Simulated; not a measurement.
{"formula": "MgCoZn2", "space_group": "I4/mmm", "property": "magnetocrystalline anisotropy and orbital moments", "method": {"name": "r²SCAN with spin–orbit coupling, in the projected form, by second variation, summed by tetrahedra", "program": "dft", "known_error": "On 20 ferromagnetic metals in our tests, given their measured structures and orders, it had the measured easy direction for 16 and the anisotropy constant within a factor of two for 10, but another order can reverse its sign. r²SCAN has no unique form for spins that can tilt. On 60 random magnets with small cells, in the DFT code but with smearing, older PAW data and coarser k-meshes, the spin–orbit part in its multicollinear form, which we trust less, differed from the projected form's by a median of 21%, and had the other sign for 6. In the projected form, second variation came within 10% of self-consistent runs for 56 of the 58 of those that had both."}, "notes": ["These values belong to the calculated collinear order, which may well not be the real one, and another order would have others.", "The anisotropy is for 0 K, and includes the dipolar energy. We haven't tested the orbital moments against measurements.", "The remaining notes are on the crystal's structure and ground state.", "r²SCAN puts the magnetic metals Cr, Fe and Co too low in energy beside many of their compounds, so one that has been made can seem unstable, most of all where that element is among its competing phases.", "r²SCAN can give a metal moments that are too large, or that the real one lacks, and can choose the wrong order."], "caution": "The crystal's structure or ground state is in some doubt; see the notes after the results.", "values": {"anisotropy_constant_MJ_per_m3": -0.08, "anisotropy_energy_meV_per_magnetic_atom": -0.028, "easy_plane_at_right_angles_to": "c", "direction_is_clear_of_the_k_point_error": true, "field_that_turns_it_out_of_the_plane_T": 0.85, "spin_magnetisation_T": 0.24, "orbital_moments_μB": {"spins along c": {"Co": 0.066}, "spins along b": {"Co": 0.068}}}, "structure": {"cell": {"a": 3.723, "c": 7.943}, "sites": [["Mg", "2a", 0, 0, 0], ["Co", "2b", 0, 0, 0.5], ["Zn", "4d", 0, 0.5, 0.25]], "relaxed_in": "r²SCAN", "starting_structure": "a calculated one from the Alexandria database"}, "ground_state": {"method": "r²SCAN", "program": "dft", "energy_above_hull_meV_per_atom": 107, "magnetic_order": "ferromagnetic", "kind_of_order_is_decided_in_this_method": false}, "notes_on_the_results": {"notes": ["Spin–orbit coupling is added to the collinear state by second variation. In r²SCAN the spin moments within atomic spheres are Co 1.39, Zn −0.04 μB.", "The spins lie in the plane at right angles to c. Along c they cost 0.0276 meV per magnetic atom more, so K = −0.080 MJ/m³, to within about 0.015 from the k-points and how they are summed.", "In meV per magnetic atom, the energy along b less that along c is made of −0.0254 from spin–orbit coupling in second variation with smearing, +0.0002 from removing the smearing and −0.0024 from the dipolar fields between the atoms (without a sample's shape). Half the change in each element's spin–orbit energy is Mg −0.0001, Co −0.0205, Zn −0.0045. That splits what two elements cause together equally between them, and would add up to the first part if second order were exact.", "Orbital moments are means over a site's atoms, projected on orthogonalised (Löwdin) atomic orbitals, in second variation, and positive where parallel to the atom's spin.", "It counts as an easy plane, so no magnetic hardness is given.", "The dipolar part is summed over the spin density of the run without spin–orbit coupling. It leaves out each atom's field on itself, taking an atom to be all the points that lie nearest to it. With touching spheres as the atoms, it would be −0.0026 meV per magnetic atom, in place of −0.0024.", "In its projected form, r²SCAN sees the spin density only along the direction that is being tested, so a tilt of the spins away from that direction has no exchange field.", "The finest k-mesh has 5,760 points. The directions' energies are summed on it by tetrahedra, which have no smearing but converge more slowly with the k-mesh. The density, the spin and orbital moments and the elements' shares have a Gaussian smearing of 0.1 eV. The PAW data and the cutoff, of 561 eV, are the defaults of the DFT code.", "The remaining notes are on the crystal's structure and ground state.", "The crystal's relaxation moved far from the starting structure.", "The crystal's relaxation began in space group Immm with 4 atoms in the primitive cell, and ended within 0.03 Å of the higher symmetry of space group I4/mmm.", "The magnetic order is undecided, since the states that were compared may fill their orbitals differently."]}, "run_times": {"this_property": ["r²SCAN single point (4 atoms, 720 k-points, spin-polarised): 15 s on 4 vCPUs (Intel Xeon).", "NumPy and SciPy, dipolar sum over the spin density: 2 s on 4 vCPUs (Intel Xeon).", "r²SCAN single point with force-theorem magnetic anisotropy, continued from the converged state (4 atoms, 720 k-points, 5,760-point k-mesh for the non-self-consistent bands, spin-polarised): 95 s on 4 vCPUs (Intel Xeon).", "Together these used 7.5 vCPU-minutes."]}}